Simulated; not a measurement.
{"formula": "Ce3PuO8", "space_group": "R-3m", "property": "orbital make-up of the electronic states", "method": {"name": "r²SCAN+U (U = 1 eV on Ce and 1 eV on Pu), with Löwdin's projections of the states", "program": "dft", "known_error": "We haven't tested it with a U on an f shell, and without a U another choice of orbitals often changes a share by 10 to 60% of itself, and typically moves a centre by 0.1 eV, or by 0.3 for an early metal's d and 0.7 for a metal's p."}, "notes": ["The DFT code projects the states on free atoms' orbitals, made orthogonal by Löwdin's method, and our own script averages over energy, so counts and shares are approximate.", "A shell's centre is the mean energy of the middle 80% of its filled states, over all its element's atoms, and its marks are the means around their 10% and 90% points. Its count includes its share of the bonds, so a formally empty shell has one too.", "What a shell has below the lowest energy that is counted, as in the 2s bands of N, O and F, is left out, so its count can be short.", "Energies are from the valence-band top, and states are counted down to −12 eV. A shell may have gaps between its marks, so its centre is a mean and needn't be a level. Weight in a distant band can pull a mark far out, and the centre too.", "The U lowers the filled states of the shell that it acts on and raises the empty ones, so these figures depend on its size.", "In reality the 5f states of Pu are much changed by spin–orbit coupling and by correlation, which are left out, so their figures are only a rough guide.", "The shares of the highest filled and the lowest empty state are means over any states that are degenerate with them. Those within 0.3 eV can differ, since a flatter band nearby can outweigh that state.", "The rest of the states lies in shells that aren't named, such as most elements' outer s, or in no orbital, as between the atoms. Most metals' empty p shells aren't projected on, so their neighbours' counts and shares take in part of that weight.", "The d shells of Ce and Pu are wide enough to take in part of the neighbours' states, so their weight in the filled states can be too high.", "These states are calculated without spin–orbit coupling, which would split Ce 4f.", "The remaining notes are on the crystal's structure and ground state.", "In our tests on UO₂, CeO₂ and CeF₃, the gap in r²SCAN+U was about 1 to 3 eV too narrow (against the measured gaps in Chen and Kaltsoyannis, J. Phys. Chem. C 126, 11426, 2022; Lukens et al., Chemical Science, 2023; and Itoh et al., Journal of Luminescence, 2009).", "With spin–orbit coupling a gap in r²SCAN+U is usually too narrow, so it needn't be nearer the real one than the gap without.", "r²SCAN+U can choose the wrong magnetic order, or give one to a crystal that really has none."], "caution": "The crystal's structure or ground state is in some doubt; see the notes after the results.", "structure": {"cell": {"a": 3.836, "c": 37.72}, "sites": [["Ce", "3a", 0, 0, 0], ["Ce", "6c", 0, 0, 0.2499], ["Pu", "3b", 0, 0, 0.5], ["O", "6c", 0, 0, 0.0626], ["O", "6c", 0, 0, 0.1866], ["O", "6c", 0, 0, 0.3124], ["O", "6c", 0, 0, 0.4377]], "relaxed_in": "r²SCAN+U (U = 1 eV on Ce and 1 eV on Pu)", "starting_structure": "a guess, made by putting other elements into another crystal's structure, and relaxing or resizing it with learned potentials"}, "values": {"filled_shells": {"Ce 5d": {"electrons_per_atom": 1.3, "centre_eV": -3.4, "lower_mark_eV": -4.3, "upper_mark_eV": -1.9}, "Ce 4f": {"electrons_per_atom": 0.8, "centre_eV": -1.84, "lower_mark_eV": -3.1, "upper_mark_eV": -1.1}, "Pu 6d": {"electrons_per_atom": 1.3, "centre_eV": -3.5, "lower_mark_eV": -4.4, "upper_mark_eV": -1.9}, "Pu 5f": {"electrons_per_atom": 4.7, "centre_eV": -1.28, "lower_mark_eV": -3.0, "upper_mark_eV": -0.2}, "O 2p": {"electrons_per_atom": 4.7, "centre_eV": -2.47, "lower_mark_eV": -4.0, "upper_mark_eV": -1.1}}, "shares_within_0.3_eV_of_the_valence_band_top_percent": {"Pu 5f": 54, "O 2p": 36, "Ce 4f": 5, "Ce 5d": 1, "the rest": 3}, "shares_within_0.3_eV_of_the_conduction_band_bottom_percent": {"Ce 4f": 96, "Pu 5f": 2, "O 2p": 1, "Ce 5d": 1}, "shares_of_the_highest_filled_state_percent": {"Pu 5f": 48, "O 2p": 38, "Ce 4f": 10, "the rest": 5}, "shares_of_the_lowest_empty_state_percent": {"Ce 4f": 93, "Pu 5f": 7, "the rest": 1}, "other_spins_edge_below_the_valence_band_top_eV": 0.85, "other_spins_edge_above_the_conduction_band_bottom_eV": 0.03, "top_and_bottom_have_opposite_spins": false}, "ground_state": {"method": "r²SCAN+U", "program": "dft", "energy_above_hull_meV_per_atom": 0, "magnetic_order": "ferromagnetic", "kind_of_order_is_decided_in_this_method": false}, "notes_on_the_results": {"notes": ["The remaining notes are on the crystal's structure and ground state.", "The ground state's moments on plutonium are the spins alone, without the orbital moments that spin–orbit coupling brings. The real moments on plutonium, and their order, may be quite different, or they may vanish.", "The magnetic order is undecided, since the lowest states are too close to rank with confidence.", "The electrons with a U may settle in several states, and this is the lowest that a search found in this cell."]}, "run_times": {"this_property": ["r²SCAN+U single point with density of states (12 atoms, 8×8×8 k-mesh, 17×17×17 k-mesh for the density of states, spin-polarised): 2.7 min on 16 vCPUs (Intel Xeon)."]}}